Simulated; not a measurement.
{"formula": "Cu4SiP8", "space_group": "I4_1/a", "property": "band gap", "method": {"name": "HSE06, without phonons or spin–orbit coupling, but for the values that name the coupling", "program": "dft", "known_error": "In our tests on 80 compounds of Cu or Ag, HSE06 missed the measured gap by 0.35 eV on average, and was usually too narrow."}, "notes": ["HSE06's band edges were sought on its k-mesh, at points where the ground state's bands lie at or near their edges, and where its own levels pointed to a narrower gap. So a place that symmetry doesn't fix is usually taken from those bands, and is only rough.", "Coordinates of k are in the reciprocal axes of the conventional cell."], "structure": {"origin_choice": 2, "cell": {"a": 12.182, "c": 5.7}, "sites": [["Cu", "16f", 0.0121, 0.0481, 0.6893], ["Si", "4a", 0, 0.25, 0.125], ["P", "16f", 0.0886, 0.1356, 0.3715], ["P", "16f", 0.1536, 0.4776, 0.1041]], "relaxed_in": "r²SCAN", "starting_structure": "a calculated one from the Materials Project"}, "values": {"band_gap_eV": 1.92, "gap_type": "indirect", "valence_top_at": "near k = (1, 0, 0.2)", "conduction_bottom_at": "near k = (0, 0, 0.4)", "least_direct_gap_eV": 2.06, "least_direct_gap_at": "near k = (0.16, 0.71, 0.15)", "band_gap_with_spin_orbit_eV": 1.9}, "ground_state": {"method": "r²SCAN", "program": "dft", "energy_above_hull_meV_per_atom": 8, "band_gap_eV": 1.42, "magnetic_order": "none"}, "notes_on_the_results": {"notes": ["The gap with spin–orbit coupling is HSE06's, less the 0.02 eV that the coupling takes from the gap in r²SCAN on this structure."]}, "run_times": {"this_property": ["HSE06 single point with band energies (26 atoms, 45 k-points, bands at 4 k-points): 59 s on 16 vCPUs (AMD EPYC).", "r²SCAN+SOC single point with band energies (26 atoms, 24 k-points, with a search for the band edges over many further k-points): 38 s on 16 vCPUs (AMD EPYC).", "Together these used 26 vCPU-minutes.", "Of these, the runs added for a study of the band edges with spin–orbit coupling (methods run: r²SCAN+SOC) used 10 vCPU-minutes.", "A calculation may also rest on runs that weren't added for it."]}}